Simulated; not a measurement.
{"formula": "Ba3Tl4Sb4", "space_group": "Immm", "property": "Mössbauer parameters", "of": {"nucleus": "121Sb"}, "method": {"name": "r²SCAN+rVV10", "program": "dft", "known_error": "In our tests its isomer shifts missed 16 measured ones by 0.5 mm/s on average, and its quadrupole couplings missed 83 measured ones of various elements, three of them Sb's, by 10% in the median."}, "notes": ["The parameters are for atoms at rest. Velocities are for the γ ray of 37.13 keV. The coupling is eQVzz, for the ground level's tabulated quadrupole moment Q of −543 mb (Stone, IAEA, INDC(NDS)-0833, 2021). A site's number counts its element's sites in the structure's order.", "The isomer shift is against InSb, from the density at the nucleus by a straight line that is fitted to the measured shifts of 16 sites. In our tests that line put InSb itself at +0.47 mm/s, and not at zero. How well it ranks similar crystals hasn't been tested.", "Spin–orbit coupling is left out, which can move the gradients at and beside Tl and Sb. In our tests it moved some heavy elements' by next to nothing, and Bi's in Bi₂Se₃ by over half."], "values": {"sites": {"Sb1": {"isomer_shift_mm_per_s": -0.05, "quadrupole_coupling_mm_per_s": -14.58, "Vzz_1e21_V_per_m2": 33.3, "asymmetry": 0.12, "Vzz_axis": "along c"}, "Sb2": {"isomer_shift_mm_per_s": -1.37, "quadrupole_coupling_mm_per_s": 12.11, "Vzz_1e21_V_per_m2": -27.6, "asymmetry": 0.58, "Vzz_axis": "along c"}}, "mean_isomer_shift_mm_per_s": -0.71}, "structure": {"cell": {"a": 4.752, "b": 9.664, "c": 16.611}, "sites": [["Ba", "2a", 0, 0, 0], ["Ba", "4j", 0.5, 0, 0.3861], ["Tl", "8l", 0, 0.3025, 0.3246], ["Sb", "4h", 0, 0.2195, 0.5], ["Sb", "4i", 0, 0, 0.2205]], "relaxed_in": "r²SCAN+rVV10", "starting_structure": "a calculated one from the Alexandria database"}, "ground_state": {"method": "r²SCAN+rVV10", "program": "dft", "energy_above_hull_meV_per_atom": 5, "magnetic_order": "none"}, "notes_on_the_results": {"notes": ["By Löwdin's projections, Sb1's valence shell holds 1.55 s and 3.70 p electrons, of which the p orbital along the axis of Vzz holds 0.99 electrons, and the two across it 1.36 each on average; Sb2's valence shell holds 1.58 s and 3.40 p electrons, of which the p orbital along the axis of Vzz holds 1.33 electrons, and the two across it 1.03 each on average. These counts move charge from anions to cations, so they compare only between sites with like neighbours, and to about 0.03 electron. In our tests such counts followed large changes of a gradient, but not always those of about 10%. In a few test crystals an s electron was worth about −19 mm/s of shift, and a p electron +1."]}, "run_times": {"this_property": ["r²SCAN+rVV10 single point with electric field gradients, 2 runs (11 atoms): 30 s (225 k-points) and 33 s (540 k-points) on 16 vCPUs (Intel Xeon).", "r²SCAN+rVV10 single point (11 atoms, 225 k-points): 21 s on 16 vCPUs (Intel Xeon).", "Together these used 22 vCPU-minutes."]}}